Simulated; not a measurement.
{"formula": "Sc3Ni4Ge2Si2", "space_group": "Immm", "property": "optical response and colour of a metal", "method": {"name": "r²SCAN", "program": "dft", "known_error": "In our tests on 21 metals, its reflectance near 633 nm missed the measured one by 4 percentage points in the median, but by 19 to 28 in copper, TiN and AuAl₂, and in an earlier test by 38 in VN."}, "notes": ["The spectrum is that of independent particles, without local fields or spin–orbit coupling. The free electrons' damping isn't calculated, but taken as 0.1 eV. The transitions between bands are smeared by 0.1 eV, and their lifetimes, which would smooth peaks and dips, are left out.", "A reflectance is a flat surface's at normal incidence, and the colour is that of its mirror reflection in daylight. They and ε are means over polarisations. The film is free-standing and has that mean ε, and the sunlight is AM1.5G. The sphere is far smaller than the wavelength, and a value for a range is a mean over photon energy.", "The lowest plasmon is taken as the first energy at which ε₁ rises through zero with an ε₂ under 2, or under 5 if that zero is sharp. The strongest peak of energy loss can lie far higher. Over 8 eV ε₁ often grazes zero, so the plasmon can be many eV wide, and another zero could have counted. Its energy hasn't been tested against measurement."], "structure": {"cell": {"a": 3.832, "b": 6.484, "c": 12.781}, "sites": [["Sc", "2a", 0, 0, 0], ["Sc", "4j", 0.5, 0, 0.3726], ["Ni", "8l", 0, 0.3038, 0.3184], ["Ge", "4h", 0, 0.1966, 0.5], ["Si", "4i", 0, 0, 0.2193]], "relaxed_in": "r²SCAN", "starting_structure": "a calculated one from the Open Quantum Materials Database"}, "values": {"unscreened_plasma_energy_of_free_electrons_eV": 2.78, "least_unscreened_plasma_energy_over_polarisations_eV": 2.2, "polarisation_of_plasmon_and_onset": "along a", "lowest_plasmon_eV": 17.46, "interband_onset_eV": null, "reflectance_percent": {"450 nm": 47, "550 nm": 49, "633 nm": 49, "650 nm": 49}, "permittivity_at_633_nm": {"ε1": 6.8, "ε2": 20}, "interband_ε2": {"0.5 eV": 30, "0.75 eV": 18, "1 eV": 19, "1.25 eV": 23, "1.5 eV": 23, "2 eV": 19, "3 eV": 15, "5 eV": 8.9}, "colour_CIELAB": {"L*": 76, "a*": -2, "b*": 1, "C*": 3}, "sunlight_absorbed_by_an_opaque_piece_percent": 50, "daylight_through_a_10_nm_film_percent": 23, "width_of_hyperbolic_range_eV": 0.0, "absorption_of_a_small_sphere_in_water_um2_per_um3": {"400 to 700 nm": 13, "700 to 1350 nm": 4.6}, "mean_interband_ε2_from_800_to_2500_nm": 21}, "ground_state": {"method": "r²SCAN", "program": "dft", "energy_above_hull_meV_per_atom": 0, "magnetic_order": "none"}, "notes_on_the_results": {"notes": ["The free electrons' plasma energy is 2.78 eV (3.5 along a, 2.2 along b and 2.5 along c). The plasmon is given for light polarised along a, where the crystal conducts best. That polarisation's ε₁ first rises through zero at 0.84 eV, but with an ε₂ of 16 that is too damped to count as a plasmon. The lowest zero that is sharp, or has little loss, is the plasmon at 17.46 eV.", "Up to 8 eV, the mean ε₂ of the transitions between bands has a local peak of 23 at 1.5 eV. For light polarised along a, the ε₂ of the transitions between bands is already over 1 at 0.3 eV, the lowest energy that is looked at, so no onset is given. A clear window, in which it stays under 1 just above the plasmon, is looked for only where the plasmon lies under 5 eV.", "At 633 nm, depending on the polarisation, it reflects 46% along a, 50% along b and 51% along c, a contrast of 5 points.", "The absorption of a small sphere of it in water has no strong, clear peak between 0.5 and 5 eV, but rises to 52 μm² per μm³ by 5 eV. The sphere's plasmon needs ε₁ near −3.5 and a small ε₂.", "From 3.91 eV to 5.28 eV, ε₁ is negative for one polarisation and positive for another, and that is the widest of several such stretches. But to count as hyperbolic it has to be larger in size than ε₂ in both, and no such range is 0.05 eV wide. Within that stretch it comes nearest at 4.64 eV, where ε is 2.2 + 10i along a, 1.9 + 10i along b and −1.8 + 8.5i along c."]}, "run_times": {"this_property": ["r²SCAN single point with independent-particle optics (11 atoms, 432 k-points, 156 bands, k·p interpolation between the k-points): 3.0 min on 4 vCPUs (AMD EPYC)."]}}